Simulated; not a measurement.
{"formula": "NiCuGaAl", "space_group": "F-43m", "property": "relaxed structure and formation energy", "method": {"name": "r²SCAN", "program": "dft", "known_error": "On alloys and other crystals with few anions or none in our tests, it missed measured formation enthalpies by 0.05 eV per atom and volumes by 1.5% on average. Its competing phases and elements may have used any of our builds. Put on one zero, their energies agreed within 0.13 meV per atom in nine of ten, but about one magnetic run in fifty ended in another state."}, "notes": ["A learned potential took the relaxation's first steps, and DFT finished it. No distortion of lower symmetry was looked for, except any that an order of spins or orbitals brings, so the crystal may be unstable against one.", "The hull is built from a list of measured and predicted phases of these elements, in the same method. Most of those were relaxed by a learned potential and then loosely by DFT, which in a few left the potential's cell as it was.", "In our tests the cohesive energies of 22 transition metals missed by 0.4 eV per atom on average, and a compound carries its elements' errors in proportion.", "The states at the Fermi level are averaged over about 0.1 eV.", "Our list of phases has no other structure of this formula, so none was compared."], "values": {"formation_energy_eV_per_atom": -0.324, "energy_above_hull_meV_per_atom": 82, "cohesive_energy_eV_per_atom": 4.07, "band_gap_eV": 0.0, "states_at_fermi_level_per_eV_per_atom": 0.22, "unenhanced_sommerfeld_coefficient_mJ_per_K2_per_mol_of_atoms": 0.52, "density_g_per_cm3": 7.38, "volume_Å3_per_atom": 12.32, "magnetic_order": "none", "dimensions_of_bonding": 3, "is_polar": false, "nearest_neighbours_Å": {"Cu–Ga": 2.52, "Ni–Al": 2.52, "Ni–Ga": 2.52}, "neighbours": {"Ni": "4 Ga at 2.52 Å, 4 Al at 2.52 Å and 6 Cu at 2.91 Å", "Cu": "4 Ga at 2.52 Å, 4 Al at 2.52 Å and 6 Ni at 2.91 Å", "Ga": "4 Cu at 2.52 Å, 4 Ni at 2.52 Å and 6 Al at 2.91 Å", "Al": "4 Ni at 2.52 Å, 4 Cu at 2.52 Å and 6 Ga at 2.91 Å"}, "lowest_mixture_of_other_formulas": [{"formula": "Ni2Ga2Al", "space_group": "P-3m1", "share_of_atoms": 0.562, "formation_energy_eV_per_atom": -0.506, "structure_is_from": "OQMD"}, {"formula": "Cu9Al4", "space_group": "P-43m", "share_of_atoms": 0.325, "formation_energy_eV_per_atom": -0.23, "structure_is_from": "the Materials Project"}, {"formula": "Ni2Al3", "space_group": "P-3m1", "share_of_atoms": 0.062, "formation_energy_eV_per_atom": -0.64, "structure_is_from": "the Materials Project"}, {"formula": "CuGa", "space_group": "C2/m", "share_of_atoms": 0.05, "formation_energy_eV_per_atom": -0.116, "structure_is_from": "our own calculations"}], "energy_above_that_mixture_meV_per_atom": 82}, "structure": {"cell": {"a": 5.82}, "sites": [["Ni", "4a", 0, 0, 0], ["Cu", "4b", 0.5, 0.5, 0.5], ["Ga", "4c", 0.25, 0.25, 0.25], ["Al", "4d", 0.75, 0.75, 0.75]], "relaxed_in": "r²SCAN", "before_relaxation": {"source": "a calculated one from the Alexandria database", "space_group": "F-43m", "cell": {"a": 5.888}, "sites": [["Ni", "4a", 0, 0, 0], ["Cu", "4b", 0.5, 0.5, 0.5], ["Ga", "4c", 0.25, 0.25, 0.25], ["Al", "4d", 0.75, 0.75, 0.75]]}}, "notes_on_the_results": {"notes": ["The formation energy is relative to ferromagnetic fcc Ni, fcc Cu, α-Ga and fcc Al.", "No lower state came from starting with parallel spins."]}, "run_times": {"relaxation_and_ground_state": ["The learned potential PET-OMat, first guess at the structure, which DFT may not use (4 atoms): 8 s on 4 vCPUs (AMD EPYC).", "r²SCAN single point, 4 runs (4 atoms): from 5 s (9×9×9 k-mesh, light settings) to 6 s (9×9×9 k-mesh, spin-polarised, light settings) on 4 vCPUs (AMD EPYC), summing to 23 s.", "r²SCAN relaxation, 2 runs (4 atoms): 8 s (9×9×9 k-mesh, 5 steps) and 14 s (16×16×16 k-mesh, 4 steps) on 4 vCPUs (AMD EPYC).", "r²SCAN single point with band energies (4 atoms, 1,024 k-points, bands at 145 k-points): 8 s on 4 vCPUs (AMD EPYC).", "Together these used 4.1 vCPU-minutes."]}}